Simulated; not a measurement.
{"formula": "MnCoIr2", "space_group": "I-4m2", "property": "magnetocrystalline anisotropy and orbital moments", "method": {"name": "r²SCAN with spin–orbit coupling, in the projected form, by second variation, summed by tetrahedra", "program": "dft", "known_error": "On 20 ferromagnetic metals in our tests, given their measured structures and orders, it had the measured easy direction for 16 and the anisotropy constant within a factor of two for 10, but another order can reverse its sign. r²SCAN has no unique form for spins that can tilt. On 60 random magnets with small cells, in the DFT code but with smearing, older PAW data and coarser k-meshes, the spin–orbit part in its multicollinear form, which we trust less, differed from the projected form's by a median of 21%, and had the other sign for 6. In the projected form, second variation came within 10% of self-consistent runs for 56 of the 58 of those that had both."}, "notes": ["With so heavy an element, second variation can be a third off a self-consistent result.", "The anisotropy is for 0 K, and includes the dipolar energy. We haven't tested the orbital moments against measurements.", "An element's sites are numbered as they come in the structure.", "The remaining notes are on the crystal's structure and ground state.", "r²SCAN puts the magnetic metals Cr, Fe and Co too low in energy beside many of their compounds, so one that has been made can seem unstable, most of all where that element is among its competing phases.", "A non-collinear magnetic order, of which none was calculated, may be lower.", "r²SCAN can give a metal moments that are too large, or that the real one lacks, and can choose the wrong order."], "caution": "The crystal's structure or ground state is in some doubt; see the notes after the results.", "structure": {"cell": {"a": 3.701, "c": 7.702}, "sites": [["Mn", "2a", 0, 0, 0], ["Co", "2c", 0, 0.5, 0.25], ["Ir", "2b", 0, 0, 0.5], ["Ir", "2d", 0, 0.5, 0.75]], "relaxed_in": "r²SCAN", "starting_structure": "a calculated one from the Alexandria database"}, "values": {"anisotropy_constant_MJ_per_m3": 15.5, "anisotropy_energy_meV_per_magnetic_atom": 2.5, "easy_axis": "b", "hard_axis": "a", "direction_is_clear_of_the_k_point_error": true, "orbital_moments_μB": {"spins along b": {"Mn": 0.059, "Co": 0.054, "Ir1": 0.086, "Ir2": 0.054}, "spins along c": {"Mn": 0.074, "Co": 0.056, "Ir1": 0.094, "Ir2": 0.013}}}, "ground_state": {"method": "r²SCAN", "program": "dft", "energy_above_hull_meV_per_atom": 119, "magnetic_order": "antiferromagnetic"}, "notes_on_the_results": {"notes": ["In the calculated order, spins are opposed in half of the Co–Mn pairs at 2.67 Å and in none of the Co–Co pairs at 3.70 Å. The real crystal's pattern can be another.", "Spin–orbit coupling is added to the collinear state by second variation. In r²SCAN the spin moments within atomic spheres are Mn ±3.43, Co ±1.73, Ir2 ±0.24 μB. The magnetic atoms are taken to be those of Mn and Co.", "The easiest direction is b. Spins along c cost 2.55 meV per magnetic atom more, and along a, the hardest, 3.21. The barrier between the first two is K = 15.49 MJ/m³, to within about 0.37 from the k-points and how they are summed. The order has less symmetry than the crystal, and these directions are for one of its domains.", "In meV per magnetic atom, the energy along c less that along b is made of +2.39 from spin–orbit coupling in second variation with smearing, +0.12 from removing the smearing and +0.04 from the dipolar fields between the atoms (without a sample's shape). Half the change in each element's spin–orbit energy is Mn +0.02, Co −0.23, Ir +2.51. That splits what two elements cause together equally between them, and would add up to the first part if second order were exact.", "Orbital moments are means over a site's atoms, projected on orthogonalised (Löwdin) atomic orbitals, in second variation, and positive where parallel to the atom's spin.", "The dipolar part is summed over the spin density of the run without spin–orbit coupling. It leaves out each atom's field on itself, taking an atom to be all the points that lie nearest to it.", "In its projected form, r²SCAN sees the spin density only along the direction that is being tested, so a tilt of the spins away from that direction has no exchange field.", "The finest k-mesh has 3,920 points. The directions' energies are summed on it by tetrahedra, which have no smearing but converge more slowly with the k-mesh. The density, the spin and orbital moments and the elements' shares have a Gaussian smearing of 0.1 eV. The PAW data and the cutoff, of 627 eV, are the defaults of the DFT code.", "The remaining notes are on the crystal's structure and ground state.", "In its magnetic order, a distortion strains the crystal by up to 2.2% and shifts atoms by up to 0.03 Å, which is averaged out in the structure that is given."]}, "run_times": {"this_property": ["r²SCAN single point (8 atoms, 490 k-points, spin-polarised): 71 s on 4 vCPUs (Intel Xeon).", "NumPy and SciPy, dipolar sum over the spin density: 4 s on 4 vCPUs (Intel Xeon).", "r²SCAN single point with force-theorem magnetic anisotropy, continued from the converged state (8 atoms, 490 k-points, 3,920-point k-mesh for the non-self-consistent bands, spin-polarised): 11 min on 4 vCPUs (Intel Xeon).", "Together these used 49 vCPU-minutes."]}}